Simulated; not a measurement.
{"formula": "C17H16INO2", "space_group": "P2_1", "property": "electric field gradients and quadrupole couplings", "method": {"name": "r²SCAN+rVV10", "program": "dft", "known_error": "In our tests on 74 crystals, 83 quadrupole couplings of various elements lay typically 10% from the measured ones, and within 25% four times in five, though small ones can be far off."}, "notes": ["The gradients are for atoms at rest. Vzz is the tensor's principal value of largest size. A coupling is the size of eQVzz/h, for the isotope's tabulated quadrupole moment Q (Stone, IAEA, INDC(NDS)-0833, 2021). A site's number counts its element's sites in the structure's order.", "Spin–orbit coupling is left out, which can move the gradients at and beside I. In our tests it moved some heavy elements' by next to nothing, and Bi's in Bi₂Se₃ by over half.", "Our tests had no ²H, and no ¹⁴N in a molecule. Where water or a CH₃, NH₃ or NH₄ group turns, a measured coupling is an average, and can be far smaller.", "The remaining notes are on the crystal's structure and ground state.", "In a crystal of molecules, the gap in r²SCAN+rVV10 was typically 35 to 45% narrower than by G₀W₀ in our tests."], "caution": "Some of these results are doubtful; see the notes after them.", "structure": {"cell": {"a": 8.594, "b": 5.096, "c": 17.852, "beta": 102.1}, "sites": [["C", "2a", 0.0078, 0, 0.3473], ["C", "2a", 0.0091, 0.3715, 0.1692], ["C", "2a", 0.0671, 0.6459, 0.8252], ["C", "2a", 0.1155, 0.4189, 0.1165], ["C", "2a", 0.1233, 0.2489, 0.0556], ["C", "2a", 0.1734, 0.5964, 0.7706], ["C", "2a", 0.1775, 0.0289, 0.5115], ["C", "2a", 0.1872, 0.8228, 0.4612], ["C", "2a", 0.2164, 0.6376, 0.1275], ["C", "2a", 0.2316, 0.2913, 0.0092], ["C", "2a", 0.2841, 0.0428, 0.5815], ["C", "2a", 0.3286, 0.4711, 0.8097], ["C", "2a", 0.3018, 0.6277, 0.4827], ["C", "2a", 0.325, 0.6797, 0.081], ["C", "2a", 0.3339, 0.5065, 0.022], ["C", "2a", 0.401, 0.852, 0.601], ["C", "2a", 0.4099, 0.6425, 0.5523], ["H", "2a", -0.0034, 0.5311, 0.2081], ["H", "2a", 0.0533, 0.4802, 0.8617], ["H", "2a", 0.0433, 0.0828, 0.0439], ["H", "2a", 0.0589, 0.6131, 0.3691], ["H", "2a", 0.0872, 0.1781, 0.4959], ["H", "2a", 0.1927, 0.7751, 0.74], ["H", "2a", 0.2106, 0.7748, 0.1734], ["H", "2a", 0.2355, 0.1552, 0.9629], ["H", "2a", 0.2753, 0.2026, 0.6203], ["H", "2a", 0.3063, 0.2956, 0.8411], ["H", "2a", 0.3063, 0.4641, 0.4445], ["H", "2a", 0.3996, 0.4159, 0.7682], ["H", "2a", 0.3969, 0.6115, 0.8498], ["H", "2a", 0.4015, 0.8502, 0.0908], ["H", "2a", 0.4185, 0.541, 0.9857], ["H", "2a", 0.5002, 0.4921, 0.5674], ["O", "2a", 0.0302, 0.2329, 0.3608], ["O", "2a", 0.0967, 0.4033, 0.7138], ["N", "2a", 0.0809, 0.7978, 0.3903], ["I", "2a", 0.4294, 0.3924, 0.296]], "relaxed_in": "r²SCAN+rVV10", "starting_structure": "a measured one from the Crystallography Open Database"}, "values": {"sites": {"C1": {"Vzz_1e21_V_per_m2": -2.15, "asymmetry": 0.89}, "C2": {"Vzz_1e21_V_per_m2": 2.96, "asymmetry": 0.47}, "C3": {"Vzz_1e21_V_per_m2": 2.5, "asymmetry": 0.62}, "C4": {"Vzz_1e21_V_per_m2": 2.85, "asymmetry": 0.28}, "C5": {"Vzz_1e21_V_per_m2": 2.93, "asymmetry": 0.08}, "C6": {"Vzz_1e21_V_per_m2": 4.85, "asymmetry": 0.2}, "C7": {"Vzz_1e21_V_per_m2": 2.51, "asymmetry": 0.2}, "C8": {"Vzz_1e21_V_per_m2": -2.99, "asymmetry": 0.07}, "C9": {"Vzz_1e21_V_per_m2": 2.87, "asymmetry": 0.19}, "C10": {"Vzz_1e21_V_per_m2": 2.96, "asymmetry": 0.18}, "C11": {"Vzz_1e21_V_per_m2": 2.68, "asymmetry": 0.16}, "C12": {"Vzz_1e21_V_per_m2": 0.7, "asymmetry": 0.58}, "C13": {"Vzz_1e21_V_per_m2": 2.46, "asymmetry": 0.14}, "C14": {"Vzz_1e21_V_per_m2": 3.07, "asymmetry": 0.1}, "C15": {"Vzz_1e21_V_per_m2": 2.87, "asymmetry": 0.2}, "C16": {"Vzz_1e21_V_per_m2": -2.99, "asymmetry": 0.63}, "C17": {"Vzz_1e21_V_per_m2": 2.67, "asymmetry": 0.17}, "H1": {"Vzz_1e21_V_per_m2": 2.75, "asymmetry": 0.07, "isotope": "2H", "quadrupole_coupling_size_MHz": 0.19, "highest_NQR_line_MHz": 0.146}, "H2": {"Vzz_1e21_V_per_m2": 2.82, "asymmetry": 0.07, "isotope": "2H", "quadrupole_coupling_size_MHz": 0.195, "highest_NQR_line_MHz": 0.15}, "H3": {"Vzz_1e21_V_per_m2": 2.86, "asymmetry": 0.07, "isotope": "2H", "quadrupole_coupling_size_MHz": 0.197, "highest_NQR_line_MHz": 0.151}, "H4": {"Vzz_1e21_V_per_m2": 3.22, "asymmetry": 0.21, "isotope": "2H", "quadrupole_coupling_size_MHz": 0.222, "highest_NQR_line_MHz": 0.178}, "H5": {"Vzz_1e21_V_per_m2": 2.89, "asymmetry": 0.07, "isotope": "2H", "quadrupole_coupling_size_MHz": 0.199, "highest_NQR_line_MHz": 0.153}, "H6": {"Vzz_1e21_V_per_m2": 2.63, "asymmetry": 0.06, "isotope": "2H", "quadrupole_coupling_size_MHz": 0.182, "highest_NQR_line_MHz": 0.139}, "H7": {"Vzz_1e21_V_per_m2": 2.82, "asymmetry": 0.06, "isotope": "2H", "quadrupole_coupling_size_MHz": 0.195, "highest_NQR_line_MHz": 0.149}, "H8": {"Vzz_1e21_V_per_m2": 2.86, "asymmetry": 0.06, "isotope": "2H", "quadrupole_coupling_size_MHz": 0.198, "highest_NQR_line_MHz": 0.151}, "H9": {"Vzz_1e21_V_per_m2": 2.87, "asymmetry": 0.07, "isotope": "2H", "quadrupole_coupling_size_MHz": 0.198, "highest_NQR_line_MHz": 0.152}, "H10": {"Vzz_1e21_V_per_m2": 2.79, "asymmetry": 0.03, "isotope": "2H", "quadrupole_coupling_size_MHz": 0.193, "highest_NQR_line_MHz": 0.146}, "H11": {"Vzz_1e21_V_per_m2": 2.85, "asymmetry": 0.07, "isotope": "2H", "quadrupole_coupling_size_MHz": 0.197, "highest_NQR_line_MHz": 0.151}, "H12": {"Vzz_1e21_V_per_m2": 2.78, "asymmetry": 0.03, "isotope": "2H", "quadrupole_coupling_size_MHz": 0.192, "highest_NQR_line_MHz": 0.146}, "H13": {"Vzz_1e21_V_per_m2": 2.8, "asymmetry": 0.04, "isotope": "2H", "quadrupole_coupling_size_MHz": 0.194, "highest_NQR_line_MHz": 0.147}, "H14": {"Vzz_1e21_V_per_m2": 2.94, "asymmetry": 0.06, "isotope": "2H", "quadrupole_coupling_size_MHz": 0.203, "highest_NQR_line_MHz": 0.155}, "H15": {"Vzz_1e21_V_per_m2": 2.91, "asymmetry": 0.06, "isotope": "2H", "quadrupole_coupling_size_MHz": 0.201, "highest_NQR_line_MHz": 0.154}, "H16": {"Vzz_1e21_V_per_m2": 2.84, "asymmetry": 0.06, "isotope": "2H", "quadrupole_coupling_size_MHz": 0.196, "highest_NQR_line_MHz": 0.151}, "O1": {"Vzz_1e21_V_per_m2": -13.2, "asymmetry": 0.53, "isotope": "17O", "quadrupole_coupling_size_MHz": 8.17, "highest_NQR_line_MHz": 2.33}, "O2": {"Vzz_1e21_V_per_m2": 15.9, "asymmetry": 0.59, "isotope": "17O", "quadrupole_coupling_size_MHz": 9.87, "highest_NQR_line_MHz": 2.79}, "N": {"Vzz_1e21_V_per_m2": -8.47, "asymmetry": 0.31, "isotope": "14N", "quadrupole_coupling_size_MHz": 4.19, "highest_NQR_line_MHz": 3.47}, "I": {"Vzz_1e21_V_per_m2": 107, "asymmetry": 0.05, "Vzz_axis": "towards a neighbouring C", "isotope": "127I", "quadrupole_coupling_size_MHz": 1774, "highest_NQR_line_MHz": 532}}}, "ground_state": {"method": "r²SCAN+rVV10", "program": "dft", "energy_above_hull_meV_per_atom": 209, "magnetic_order": "none"}, "notes_on_the_results": {"notes": ["Among the atoms of I, Vzz lies along 2 different directions.", "By Löwdin's projections, I's p orbital along the axis of Vzz holds 1.11 electrons, and the two across it 1.95 each on average. These counts move charge from anions to cations, so they compare only between sites with like neighbours, and to about 0.03 electron. In our tests such counts followed large changes of a gradient, but not always those of about 10%.", "Where the asymmetry is near 1, Vzz's sign and axis say little.", "The remaining notes are on the crystal's structure and ground state.", "Its volume ends 6% smaller than in the measured structure from which it began. The calculation leaves out thermal and zero-point expansion."]}, "run_times": {"this_property": ["r²SCAN+rVV10 single point with electric field gradients (74 atoms, 60 k-points): 69 s on 16 vCPUs (Intel Xeon).", "r²SCAN+rVV10 single point (74 atoms, 60 k-points): 85 s on 16 vCPUs (Intel Xeon).", "Together these used 41 vCPU-minutes."]}}